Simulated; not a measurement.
{"formula": "AcAuAsH", "space_group": "P3m1", "property": "Mössbauer parameters", "of": {"nucleus": "197Au"}, "method": {"name": "r²SCAN", "program": "dft", "known_error": "Those of linear gold(I) were 11 to 38% too small, and those of square-planar gold(III) up to 1.9 mm/s off, most of all where the measured one is near zero."}, "notes": ["Spin–orbit coupling is left out, which can move the gradients at and beside Au. In our tests it moved some heavy elements' by next to nothing, and Bi's in Bi₂Se₃ by over half."], "caution": "The crystal's structure or ground state is in some doubt; see the notes after the results.", "values": {"sites": {"Au": {"isomer_shift_mm_per_s": null, "quadrupole_splitting_mm_per_s": -0.91, "Vzz_1e21_V_per_m2": -8.61, "asymmetry": 0, "Vzz_axis": "along c (towards a neighbouring H)"}}}, "structure": {"cell": {"a": 4.458, "c": 4.678}, "sites": [["Ac", "1a", 0, 0, 0], ["Au", "1b", "1/3", "2/3", 0.4584], ["As", "1c", "2/3", "1/3", 0.5782], ["H", "1b", "1/3", "2/3", 0.0676]], "relaxed_in": "r²SCAN", "starting_structure": "a calculated one from the Alexandria database"}, "ground_state": {"method": "r²SCAN", "program": "dft", "energy_above_hull_meV_per_atom": 0, "magnetic_order": "none"}, "notes_on_the_results": {"notes": ["The parameters are for atoms at rest. Velocities are for the γ ray of 77.3 keV. The splitting has the sign of eQVzz, for the ground level's tabulated quadrupole moment Q of +547 mb (Stone, IAEA, INDC(NDS)-0833, 2021).", "At Au the isomer shift comes out as +1.33 mm/s.", "By Löwdin's projections in the DFT code, Au's d orbitals hold 9.58 electrons, and dxy + dx²−y² − (dxz + dyz)/2 − dz² is −0.01, with z along the axis of Vzz. These counts move charge from anions to cations, so they compare only between sites with like neighbours, and to about 0.03 electron. A positive imbalance makes Vzz more positive, but uneven p orbitals, which aren't counted, often outweigh it.", "The isomer shift is against a source in Pt, from the density at the nucleus by a straight line that is fitted to the measured shifts of 12 sites. It misses those by nearly a fifth of their range, so the shift isn't given as a value.", "The remaining notes are on the crystal's structure and ground state.", "In r²SCAN, a gap as narrow as this crystal's is often half the real one, or less."]}, "run_times": {"this_property": ["r²SCAN single point with electric field gradients (4 atoms, 486 k-points): 16 s on 4 vCPUs (Intel Xeon).", "r²SCAN single point (4 atoms, 486 k-points): 17 s on 4 vCPUs (Intel Xeon).", "Together these used 2.2 vCPU-minutes."]}}